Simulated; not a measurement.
{"property": "adsorption energy", "adsorbate": "AlMe2Cl", "adsorbate_name": "chlorodimethylaluminium", "adsorbate_formula": "C2H6AlCl", "surface": "bare Pt(111)", "series": ["Adsorption of the methylaluminium chlorides on bare Pt(111), changing the number of Cl", "Adsorption of compounds of Al on bare Pt(111), changing the ligands", "Adsorption of AlMe2Cl on the close-packed faces of bare metals, changing the metal"], "definition": "The energy of the slab with one adsorbate, less those of the relaxed clean slab and the free adsorbate, so that a negative one means binding. It has no zero-point, thermal or spin–orbit term.", "method": "Plane-wave PAW DFT, with a dipole correction and Gaussian smearing of 0.2 eV, extrapolated to none. r²SCAN+rVV10 relaxed the slabs at a cutoff of 570 eV with a Γ-centred 3×3 mesh. rev-vdW-DF2 and vdW-DF2 each relaxed the lowest structure and its references again, with no search of its own (so a looser form may be lower in it) and with the slab scaled to its own lattice, at 510 eV (570 for vdW-DF2). The free adsorbate is in a box, at Γ with 0.01 eV of smearing, relaxed from a conformer that the learned potential OrbMol chose. The DFT code's cutoffs are the middle of a smooth edge, and its single points have its search for lower electronic states. The slab's runs have no spin.", "slab": "The slab was cut from the bulk crystal, with 4 atomic layers. The lowest 2 are held at the bulk's places. Its cell has 64 Pt, and one adsorbate on one side, which is 0.94 per nm².", "search": "The learned potential PET-MAD with D3 and another learned potential proposed poses from 240 starts and 48 further moves. DFT took a few steps in 10 trials, and went on to relax 4. The search was for the whole molecule, and didn't look for its reactions, whose products may lie much lower. Starts were put in contact, so a barrier may lie between the gas and a structure here.", "known_errors": "Against 16 measured energies of NH₃ and small organic molecules on Cu, Ag, Au and Pt, r²SCAN+rVV10 failed our check. It missed them by 0.22 eV on average (31% of their mean), always binding too strongly, and changes between like cases by 0.22 eV (42%). The other methods' errors in the energies were 11% in rev-vdW-DF2, 34% in vdW-DF2 and 55% in RPBE (4 cases). None of those adsorbates had Al or Cl. Against the RPA on its own structures, on Cu, Ru, Mo and TiN, r²SCAN+rVV10 bound molecules more strongly by 0.42 eV on average (44%, in 38 cases), and atoms and radicals by 0.45 eV (12%, in 17). rev-vdW-DF2 did so by 21% and 13%. In 70 random cases, two searches that were at least as thorough as this one differed by over 0.05 eV in five (by up to 1.2 eV, or about 50%), and in a sixth only one of them found a minimum with the molecule whole. So a lower structure is missed in a few per cent or more. In 25 cases, 1.3 to 2 times the area moved the energy by 0.02 eV on average (1%), and 0.19 at most. On ten metallic faces two more held layers moved CO's and O's energies by 0.06 eV on average (2%), and by 0.13 at most.", "notes": ["The energies here count from the unsheared slab, with the crystal's own stacking.", "The energies count from a single molecule, but its vapour can be largely dimers or larger clusters, from which it would bind less strongly."], "doubts": ["Some of these results are doubtful; see the notes after them."], "adsorption_energy_eV": {"r²SCAN+rVV10": -2.72, "rev-vdW-DF2": null, "vdW-DF2": null}, "why_null": {"rev-vdW-DF2": "It didn't keep this form in that functional. It is split into AlCl (bonded to the surface's Pt) and 2 × CH3 (bonded to the surface's Pt). Within the adsorbate 2 Al–C bonds opened.", "vdW-DF2": "It didn't keep this form in that functional. It is split into AlCl (bonded to the surface's Pt) and 2 × CH3 (bonded to the surface's Pt). Within the adsorbate 2 Al–C bonds opened."}, "the_same_from_half_of_[AlMe2Cl]2_eV": {"r²SCAN+rVV10": -2.0, "rev-vdW-DF2": null, "vdW-DF2": null}, "in_r²SCAN+rVV10": {"geometry": {"about": "A bond here is a distance within 0.4 Å of the sum of two covalent radii, or 0.3 Å with H.", "binding": "Its Al is bonded to 3 Pt of the surface; 2 of its C are each bonded to 1 Pt of the surface.", "bonds_to_the_surface": {"adsorbate Al (which had bonds to 2 C and 1 Cl) to surface Pt": {"ang": [2.37, 2.48, 2.48], "bond_index_ICOBI": [0.5, 0.32, 0.32]}, "adsorbate C (which had bonds to 1 Al and 3 H) to surface Pt": {"ang": [2.11, 2.11], "bond_index_ICOBI": [0.57, 0.57]}}, "height_of_its_lowest_Al_over_the_outermost_Pt_ang": 1.9, "its_most_changed_bonds_free_and_adsorbed_ang": {"Al–C": [[1.937, 2.426], [1.937, 2.425]], "Al–Cl": [[2.112, 2.099]], "C–H": [[1.091, 1.101], [1.091, 1.101], [1.094, 1.09], [1.093, 1.09]]}, "angles_free_and_adsorbed_deg": {"at its bonded Al": [[116.4, 116.5, 127.1], [96.3, 96.3, 101.5]]}, "largest_move_in_the_slab_but_for_H_ang": {"Pt": 0.29}, "shortest_distance_to_its_periodic_images_ang": 6.11}, "parts_of_the_energy_eV": {"straining_the_slab": 0.47, "straining_the_adsorbate": 4.59, "between_its_periodic_images_without_the_slab": 0.0, "joining_the_two_in_those_shapes": -7.78}, "rVV10's_term_within_the_whole_eV": -0.57, "bader_charges_e": {"net_on_the_adsorbate's_atoms": 1.22, "at_its_closest_bonds_before_and_after": {"adsorbate Al (which had bonds to 2 C and 1 Cl)": [2.36, 2.36], "adsorbate C (which had bonds to 1 Al and 3 H)": [-0.77, -0.25], "surface Pt": [-0.05, -0.54]}}, "dipole_of_the_free_adsorbate_debye": 2.09, "work_function_clean_and_covered_eV": [5.82, 5.32], "d_band_centre_of_the_clean_site_from_the_fermi_level_eV": {"Pt": -2.36}, "other_relaxed_structures": [{"binding": "Its Al is bonded to 2 Pt of the surface; 1 of its C is bonded to 1 Pt of the surface; its Cl is bonded to 1 Pt of the surface.", "closest_bonds": ["adsorbate Al (which had bonds to 2 C and 1 Cl) to surface Pt, 2.40 Å", "adsorbate C (which had bonds to 1 Al and 3 H) to surface Pt, 2.11 Å"], "energy_from_the_same_zero_eV": -2.53}], "structure": {"about": "In Å, from the slab's nearest atom, with z along the outward normal.", "cell_ang": [[11.102, 0.0, 0.0], [-5.551, 9.615, 0.0], [0.0, 0.0, 28.0]], "adsorbate": ["Al -1.73 0.68 1.65", "C -1.38 3.05 2.04", "H -2.38 3.19 2.46", "H -0.86 4.01 2.05", "H -0.78 2.42 2.72", "C 0.50 -0.20 2.04", "H 0.25 0.63 2.72", "H 1.59 -0.23 2.05", "H 0.12 -1.14 2.46", "Cl -2.49 0.24 3.56"], "nearest_atoms_of_the_slab": ["Pt 0.00 0.00 0.00", "Pt -1.45 2.51 0.00", "Pt -2.93 -0.01 -0.26", "Pt 2.75 0.04 -0.30", "Pt -0.05 4.87 -0.30", "Pt -2.87 4.86 -0.30", "Pt 1.32 -2.40 -0.30", "Pt -4.26 2.44 -0.27", "Pt -1.47 -2.40 -0.27", "Pt 1.36 2.46 -0.27"]}}, "orbital_levels_from_the_vacuum_eV": {"about": "An empty level within 1.2 eV of the vacuum is left out.", "r²SCAN+rVV10": {"free_adsorbate": {"highest_filled": -6.88}}}, "notes_on_the_results": {"doubts": ["It counts as whole, but has 2 Al–C bonds stretched by over 18%, and so has gone part of the way to a reaction."]}, "runs_below": "They are those on the slab with its adsorbate, and any that ran out of memory. The references' had like inputs, and are left out with their warnings. The first steps were stopped after six on purpose, which the DFT code can call a failure.", "run_times": ["relaxations with a learned potential, and not DFT (74 atoms): 35 s on one shared H100.", "search for poses with the learned potential PET-MAD-S 1.6.0 and D3 (74 atoms): 942 s on 16 vCPUs (AMD EPYC).", "r²SCAN+rVV10 first steps from several poses in the DFT code, 3 runs (74 atoms): 1,270 to 2,193 s each on 8 vCPUs (AMD EPYC).", "r²SCAN+rVV10 relaxation, 4 runs (74 atoms): 188 to 940 s each on 8 vCPUs (AMD EPYC).", "r²SCAN+rVV10 single point, 3 runs (74 atoms): 536 to 945 s each on 8 vCPUs (AMD EPYC).", "rev-vdW-DF2 relaxation (74 atoms): 529 s on 8 vCPUs (AMD EPYC).", "rev-vdW-DF2 single point (74 atoms): 124 s on 8 vCPUs (AMD EPYC).", "vdW-DF2 relaxation (74 atoms): 707 s on 8 vCPUs (AMD EPYC).", "vdW-DF2 single point (74 atoms): 96 s on 16 vCPUs (AMD EPYC).", "run in the DFT code that needed more memory: 62 s on 8 vCPUs (AMD EPYC)."]}